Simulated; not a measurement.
{"formula": "CaTa4O11", "space_group": "P6_322", "property": "infrared spectrum", "method": {"name": "r²SCAN, from the harmonic vibrations at Γ and the Born charges", "program": "dft", "known_error": "In our tests of r²SCAN on 200 measured infrared and Raman lines of 41 crystals, half of the frequencies were within 1.6% and nine in ten within 7%, soft ones worst, but no intensity was compared with a measurement."}, "notes": ["By symmetry, the optical modes are 6A1 + 16E2, seen in Raman spectra alone; 9A2, seen in infrared spectra alone; 15E1, seen in both Raman and infrared spectra; and 8B1 + 8B2, seen in neither.", "The lines are at their harmonic, transverse frequencies. Stability away from Γ wasn't calculated. Only some are described one by one, mostly the strongest. Intensities are areas, averaged over directions and for a mole of the formula as it's written. A relative one has the largest as 100, and is null where symmetry forbids the line. Brackets give the direction of the field that is absorbed. Only the main shares of the kinetic energy are given. A line with no motion named may still stretch bonds.", "The values leave out spin–orbit coupling.", "The remaining notes are on the crystal's structure and ground state.", "In a wide-gap oxide of Ti, V, Nb, Ta, Mo or W, the gap in r²SCAN is typically 0 to 15% below the measured edge of absorption, by our tests.", "With spin–orbit coupling a gap in r²SCAN is usually too narrow, so it needn't be nearer the real one than the gap without."], "caution": "Some of these results are doubtful; see the notes after them.", "values": {"infrared_active_lines": 24, "strongest_line_cm-1": 276, "its_intensity_km_per_mol": 3808, "total_intensity_km_per_mol": 26715, "highest_polar_longitudinal_frequency_cm-1": 908, "lines": [{"frequency_cm-1": 63, "symmetry": "E2", "relative_intensity": null, "raman_active": true, "kinetic_energy": "Ta 90%"}, {"frequency_cm-1": 172, "symmetry": "A2 (∥ c)", "relative_intensity": 60, "raman_active": false, "kinetic_energy": "Ca 47%, O 40%"}, {"frequency_cm-1": 223, "symmetry": "E1 (⊥ c)", "relative_intensity": 40, "raman_active": true, "kinetic_energy": "O 42%, Ca 40%, Ta 18%"}, {"frequency_cm-1": 276, "symmetry": "E1 (⊥ c)", "relative_intensity": 100, "raman_active": true, "kinetic_energy": "O 68%, Ta 31%"}, {"frequency_cm-1": 341, "symmetry": "A2 (∥ c)", "relative_intensity": 87, "raman_active": false, "kinetic_energy": "O 69%, Ta 28%"}, {"frequency_cm-1": 407, "symmetry": "E1 (⊥ c)", "relative_intensity": 90, "raman_active": true, "kinetic_energy": "O 86%"}, {"frequency_cm-1": 502, "symmetry": "E1 (⊥ c)", "relative_intensity": 65, "raman_active": true, "kinetic_energy": "O 98%", "motion": "stretches Ta–O"}, {"frequency_cm-1": 530, "symmetry": "A2 (∥ c)", "relative_intensity": 72, "raman_active": false, "kinetic_energy": "O 95%", "motion": "stretches Ta–O"}, {"frequency_cm-1": 582, "symmetry": "E1 (⊥ c)", "relative_intensity": 55, "raman_active": true, "kinetic_energy": "O 98%", "motion": "stretches Ta–O"}, {"frequency_cm-1": 904, "symmetry": "A1", "relative_intensity": null, "raman_active": true, "kinetic_energy": "O 100%", "motion": "stretches Ta–O"}], "all_absorbing_lines_cm-1": [99, 116, 120, 172, 173, 191, 205, 223, 246, 276, 316, 338, 341, 346, 390, 393, 407, 502, 530, 582, 639, 643, 673, 887], "their_relative_intensities": [0, 28, 19, 60, 16, 2, 11, 40, 2, 100, 0, 12, 87, 2, 16, 0, 90, 65, 72, 55, 0, 11, 0, 14]}, "structure": {"cell": {"a": 6.221, "c": 12.287}, "sites": [["Ca", "2c", "1/3", "2/3", 0.25], ["Ta", "2d", "1/3", "2/3", 0.75], ["Ta", "6g", 0.6415, 0, 0], ["O", "4f", "1/3", "2/3", 0.034], ["O", "6g", 0.2457, 0, 0], ["O", "12i", 0.0545, 0.4343, 0.6557]], "relaxed_in": "r²SCAN", "starting_structure": "a measured one from the Crystallography Open Database"}, "ground_state": {"method": "r²SCAN", "program": "dft", "energy_above_hull_meV_per_atom": 0, "magnetic_order": "none"}, "notes_on_the_results": {"notes": ["The second strongest line, at 407 cm⁻¹, is 90% as strong as the strongest, so a small error could make them change places.", "The Born charges, as means over directions and each element's atoms, are 2.52 for Ca, 7.19 for Ta and −2.85 for O."]}, "run_times": {"this_property": ["r²SCAN DFPT Γ-point phonons, permittivity and Born charges with their ground state (32 atoms, 32 k-points, 32-point k-mesh for the field's response in a reduced basis): 2.0 min on one H100 GPU."]}}